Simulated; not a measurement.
{"material": "amorphous Hf₄₀Ba₃₄La₂₆ oxide", "nominal_atomic_percent": {"Ba": 13.44, "Hf": 15.81, "La": 10.28, "O": 60.47}, "how_its_cells_were_made": "The learned potential PET-MAD-S 1.6 cooled 6 melts of about 98 atoms (starting temperature 4500 K) at 98 to 99 K/ps, with its pressure corrected to DFT's, to 45% of their starting temperature, and then to 300 K in a few ps. VASP, in r²SCAN+rVV10 without spin, then relaxed each glass's atoms and volume at 0 K. Springs kept the hot anions from pairing. So fast a quench leaves more disorder than a real glass has, and the composition may really crystallise or unmix.", "cell": "Number 1 of 6. One cell's values scatter about the glass's.", "atoms_in_the_cell": {"Ba": 13, "Hf": 16, "La": 10, "O": 60}, "structure": {"method": "A learned potential's quench, last relaxed in r²SCAN+rVV10 by our DFT code.", "cubic_cell_side_angstrom": 11.951, "positions_angstrom": {"Ba": [[0.62, 9.55, 8.01], [9.96, 6.61, 2.43], [7.02, 6.99, 7.47], [7.89, 9.3, 0.19], [1.35, 5.8, 3.29], [5.54, 6.16, 3.6], [1.54, 0.26, 5.02], [1.5, 5.8, 9.42], [7.65, 4.46, 0.21], [3.93, 10.36, 1.32], [7.17, 1.46, 2.74], [4.29, 9.15, 8.59], [3.25, 2.7, 2.96]], "Hf": [[10.86, 0.2, 2.12], [11.32, 1.33, 7.75], [8.83, 1.05, 5.75], [6.35, 11.35, 6.49], [3.77, 2.06, 11.64], [6.72, 9.9, 3.59], [1.07, 8.99, 3.42], [10.11, 6.94, 10.29], [8.46, 4.63, 5.0], [3.28, 6.65, 6.52], [3.8, 9.43, 4.94], [4.19, 5.27, 0.49], [5.46, 3.0, 5.74], [0.76, 0.1, 10.31], [6.67, 1.01, 9.19], [2.17, 3.69, 6.3]], "La": [[11.77, 9.39, 11.92], [5.07, 4.41, 9.2], [3.35, 1.22, 8.22], [8.97, 10.12, 8.4], [9.47, 0.66, 11.12], [0.19, 2.91, 0.43], [11.05, 6.54, 6.42], [9.16, 4.08, 8.8], [9.97, 9.86, 4.74], [11.19, 2.99, 3.93]], "O": [[1.74, 10.39, 10.61], [7.97, 5.37, 3.27], [7.89, 0.31, 7.59], [4.07, 0.91, 1.19], [11.9, 0.35, 0.19], [5.88, 6.16, 0.88], [3.83, 4.77, 5.67], [11.17, 1.87, 9.7], [9.81, 5.08, 11.04], [6.89, 9.62, 7.31], [2.21, 1.47, 10.51], [7.95, 2.25, 10.09], [1.06, 0.19, 8.24], [8.78, 2.74, 4.55], [6.74, 1.34, 5.52], [8.97, 5.57, 6.74], [5.29, 10.85, 4.86], [1.17, 8.3, 1.64], [4.54, 6.27, 8.02], [2.89, 10.42, 6.42], [5.09, 8.8, 3.26], [2.84, 3.52, 8.26], [2.61, 10.36, 3.5], [2.38, 7.88, 4.7], [11.48, 7.98, 4.24], [5.56, 3.07, 3.75], [10.48, 11.78, 6.63], [9.85, 10.81, 0.93], [3.51, 5.31, 2.35], [5.13, 3.64, 11.7], [10.86, 10.99, 9.84], [9.71, 1.73, 1.3], [2.5, 3.51, 0.44], [10.85, 5.83, 8.67], [7.59, 11.39, 10.22], [3.52, 2.05, 5.87], [11.55, 4.32, 1.99], [0.58, 2.33, 6.58], [4.92, 1.39, 10.14], [11.8, 10.58, 3.24], [1.43, 3.55, 4.41], [10.23, 8.79, 6.82], [0.44, 1.52, 2.51], [5.73, 2.5, 7.83], [9.98, 0.52, 3.98], [11.86, 7.92, 10.15], [5.19, 11.68, 8.08], [6.62, 4.63, 5.87], [3.57, 6.07, 10.79], [6.59, 10.89, 1.96], [9.98, 7.86, 0.18], [8.31, 8.73, 3.41], [9.71, 2.39, 7.05], [7.22, 5.13, 9.4], [2.3, 7.76, 7.87], [10.47, 5.11, 4.62], [7.93, 11.05, 5.02], [1.4, 5.55, 6.56], [8.64, 8.12, 9.61], [4.73, 7.99, 6.02]]}}, "density": {"method": "The volume that VASP's r²SCAN+rVV10 gave after the learned potential's quench.", "known_error": "It was 4% from the measured density (root mean square) in 45 oxide glasses and dense films.", "g_per_cm3": 6.8}, "thermal_conductivity": {"method": "Calculated by the harmonic theory of Allen and Feldman, in r²SCAN+rVV10 without spin, by our plane-wave PAW DFT code. That relaxed the cell's atoms again at its volume, to 0.003 eV/Å, and found its force constants by perturbation theory, at 500 eV and Γ. They were interpolated to 4×4×4 wavevectors, with the long-ranged forces of the Born charges. A mode's diffusivity sums its couplings to the others by the heat flux, and we gave that sum's delta function a Gaussian's standard deviation of 0.84 meV, which is four spacings of the lower half of the modes. The modes have Bose–Einstein statistics, and the structure is frozen at every temperature. Anharmonicity, the long free paths of sound waves, any electrons' heat and a film's interfaces are left out.", "known_error": "It usually reads low, and it failed its check on films. For about 55 bulk oxide glasses at room temperature, it gave a median 0.8 of the measured value, and 0.65 to 1.1 for eight in ten. About a quarter of those were measured as diffusivities, which we multiplied by our own heat capacities. For 19 oxide and nitride films the median was 0.8 too, but that range was 0.5 to 1.6, and it predicted the changes between one laboratory's films no better than assuming none. In–Zn and In–Ga–Zn oxides read 0.45 to 0.75, and no oxide of Hf or Zr could be checked. Other temperatures are nearly unchecked, and the cold values can be much lower still, as Si₃N₄'s was at 100 K.", "cautions": ["Some of these results are doubtful; see the notes after them."], "at_300_k_w_per_m_k": 0.578, "along_x_y_and_z_at_300_k_w_per_m_k": [0.591, 0.568, 0.575], "by_temperature_w_per_m_k": {"100 K": 0.34, "150 K": 0.435, "200 K": 0.502, "250 K": 0.547, "300 K": 0.578, "400 K": 0.615, "500 K": 0.635, "600 K": 0.646}, "notes_on_the_results": {"cautions": ["In this cell, some interpolated modes away from Γ are imaginary, and are left out."]}}, "dielectric_response": {"method": "Perturbation theory in r²SCAN+rVV10 by our DFT code, on a shifted 2×2×2 mesh, with the ions' part from the harmonic modes at Γ. One soft mode can dominate that part in a cell.", "known_error": "These weren't themselves checked against measurements. In 356 oxide cells both constants were a median 2% above those of a method in VASP, whose static constant erred by about 25% against measured oxides. That one was 1.6 to 1.8 times too high for five of nine films with much La or Zr, and only 0.4 to 0.6 of the four highest measured constants, those of Nb₂O₅, SrTa₂O₆, LaLuO₃ and a bismuth borate.", "electronic_dielectric_constant": 3.78, "static_dielectric_constant": 20.9, "mean_born_charges_e": {"Ba": 2.73, "Hf": 4.42, "La": 3.95, "O": -2.43}}, "run_times": ["r²SCAN+rVV10 relaxation, perturbation theory with a field and Allen–Feldman sums in our DFT code (99 atoms): 911 s on 16 vCPUs (AMD EPYC)."]}